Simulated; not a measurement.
{"formula": "SmBS3", "space_group": "Pna2_1", "property": "surface energy and band edges", "of": {"face": "(0 1 0)", "termination": "S, with S at 1.20 Å beneath it as cut"}, "method": {"name": "r²SCAN on a slab, with HSE06 for the band edges that are marked so", "program": "our DFT code", "known_error": "In our tests on ten faces, ionisation energies were on average 0.4 eV off in HSE06 and 0.8 in r²SCAN, and up to 1.1 and 1.7 too low (MgO), and seven faces' affinities 0.3 and 0.4 eV off on average, and up to 0.9 and 1.2; the surface energy is untested."}, "notes": ["The band edges are the crystal's own, and leave out the face's states in the gap.", "The cut isn't flat, but goes round some atoms.", "The cut breaks 15.3 Sm–S (2.86 to 3.47 Å) bonds per nm², for the two new faces together.", "The band edges leave out the 4f levels of Sm, which may really lie in the gap and set the ionisation energy or the affinity.", "The slab is bare and stoichiometric. A learned potential (PET-OMat) chose its cut and starting positions, from which r²SCAN relaxed it, with its middle held. A reconstruction may have been missed.", "The remaining notes are on the crystal's structure and ground state.", "Sm is calculated as trivalent, with its 4f electrons held in the core, so their moment and levels are left out. Its PAW file is pslibrary's, regenerated with an added f projector that was set by agreement with VASP.", "Sm's empty 4f level may really lie below the conduction band, and narrow the gap.", "The gap in r²SCAN is usually too narrow, unless a real 4f level lies inside it."], "values": {"surface_energy_J_per_m2": 0.6, "ionisation_energy_eV": 6.45, "electron_affinity_eV": 3.75, "ionisation_energy_hse06_eV": 6.86, "electron_affinity_hse06_eV": 3.54, "gap_at_face_eV": 2.49, "empty_surface_states_below_conduction_bottom_eV": 0.21, "tensile_surface_stress_averaged_over_directions_N_per_m": 0.5, "outer_atoms_move_out_from_slab_middle_A": {"S": 0.02}}, "structure": {"cell": {"a": 7.389, "b": 6.078, "c": 8.854}, "sites": [["Sm", "4a", 0.1177, 0.0619, 0], ["B", "4a", 0.1435, 0.5998, 0.1697], ["S", "4a", 0.0043, 0.3867, 0.5082], ["S", "4a", 0.1741, 0.8318, 0.2976], ["S", "4a", 0.2061, 0.8655, 0.6988]], "relaxed_in": "r²SCAN", "starting_structure": "a measured one from the Crystallography Open Database", "slab": {"atoms": 60, "thickness_A": 18.2, "surface_cell": {"a": 7.39, "b": 8.85, "gamma": 90.0}}}, "ground_state": {"method": "r²SCAN", "program": "our DFT code", "energy_above_hull_meV_per_atom": 0, "magnetic_order_without_4f_moments": "none"}, "run_times": {"this_property": ["The learned potential PET-OMat, first guess at the structure, which DFT may not use (20 atoms): 11 s on 4 vCPUs (AMD EPYC).", "The learned potential PET-OMat, screening and relaxations of candidate slabs, 3 runs (at most 128 atoms): from 1.7 min (1 face) to 11 min (13 faces) on 16 vCPUs (AMD EPYC), summing to 15 min.", "Our DFT code, r²SCAN relaxation in a fixed cell, 6 runs (cell with vacuum): from 23 s (40 atoms, 6 k-points, 5 steps) to 62 s (100 atoms, 4 k-points, 7 steps) on 16 vCPUs (AMD EPYC), summing to 3.5 min.", "Our DFT code, r²SCAN single point, 7 runs (cell with vacuum): from 17 s (60 atoms, 4 k-points) to 49 s (100 atoms, 9 k-points) on 16 vCPUs (AMD EPYC), summing to 3.0 min.", "Our DFT code, r²SCAN single point, 5 runs: from 14 s (20 atoms, 36 k-points) to 27 s (40 atoms, 4 k-points, cell with vacuum) on 4 vCPUs (AMD EPYC), summing to 1.8 min.", "Our DFT code, r²SCAN single point with band energies, 3 runs (cell with vacuum): from 33 s (60 atoms, 12 k-points, bands at 16 k-points) to 1.7 min (100 atoms, 9 k-points, bands at 14 k-points) on 16 vCPUs (AMD EPYC), summing to 3.3 min.", "Our DFT code, r²SCAN single point with band energies, 2 runs (20 atoms, bands at 1 k-point): 15 s (24 k-points) and 18 s (36 k-points) on 4 vCPUs (AMD EPYC).", "Our DFT code, HSE06 single point with band energies (20 atoms, 36 k-points, bands at 2 k-points): 3.2 min on 16 vCPUs (AMD EPYC).", "Our DFT code, HSE06 single point, 3 runs (4 k-points, cell with vacuum): from 5.6 min (40 atoms) to 33 min (60 atoms) on 16 vCPUs (AMD EPYC), summing to 46 min.", "Together these used 20 vCPU-hours.", "These runs were for 3 cuts of its faces together."]}}